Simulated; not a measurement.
{"formula": "ZrCoSn", "space_group": "P-62m", "property": "Mössbauer parameters", "of": {"nucleus": "119Sn"}, "method": {"name": "r²SCAN", "program": "dft", "known_error": "In our tests its isomer shifts missed 27 measured ones by 0.12 mm/s on average, and its splittings were typically a quarter off, and too large for tin(II)."}, "notes": ["The parameters are for atoms at rest. Velocities are for the γ ray of 23.87 keV. The splitting has the sign of eQVzz, for the excited level's tabulated quadrupole moment Q of −132 mb (Stone, IAEA, INDC(NDS)-0833, 2021).", "The hyperfine field rests on the calculated magnetic order, leaves out its orbital and dipolar parts, and isn't given as a value. At Sb in Pd₂MnSb it was 15% too large (Phys. Rev. C 13, OSTI 7362589).", "The isomer shift is against CaSnO₃ or SnO₂, from the density at the nucleus by a straight line that is fitted to the measured shifts of 27 sites. How well it ranks similar crystals hasn't been tested.", "Spin–orbit coupling is left out, which can move the gradients at and beside Sn. In our tests it moved some heavy elements' by next to nothing, and Bi's in Bi₂Se₃ by over half.", "The gradients are those of the magnetic state, whose order, uneven filling of the orbitals or slight distortion can give a site a gradient or an asymmetry that the structure's symmetry forbids.", "The remaining notes are on the crystal's structure and ground state.", "r²SCAN puts the magnetic metals Cr, Fe and Co too low in energy beside many of their compounds, so one that has been made can seem unstable, most of all where that element is among its competing phases.", "r²SCAN can give a metal moments that are too large, or that the real one lacks, and can choose the wrong order."], "structure": {"cell": {"a": 7.137, "c": 3.598}, "sites": [["Zr", "3f", 0.3945, 0, 0], ["Co", "1a", 0, 0, 0], ["Co", "2d", "1/3", "2/3", 0.5], ["Sn", "3g", 0.736, 0, 0.5]], "relaxed_in": "r²SCAN", "starting_structure": "a guess, made by putting other elements into another crystal's structure, and relaxing or resizing it with learned potentials"}, "values": {"sites": {"Sn": {"isomer_shift_mm_per_s": 1.51, "quadrupole_splitting_mm_per_s": 0.37, "Vzz_1e21_V_per_m2": -4.43, "asymmetry": 0.09, "Vzz_axis": "at right angles to c", "contact_hyperfine_field_T": null}}}, "ground_state": {"method": "r²SCAN", "program": "dft", "energy_above_hull_meV_per_atom": 20, "magnetic_order": "antiferromagnetic"}, "notes_on_the_results": {"notes": ["At Sn the calculation gives a contact hyperfine field of zero.", "By Löwdin's projections, Sn's valence shell holds 1.32 s and 3.11 p electrons, of which the p orbital along the axis of Vzz holds 1.09 electrons, and the two across it 1.01 each on average. These counts move charge from anions to cations, so they compare only between sites with like neighbours, and to about 0.03 electron. In our tests an imbalance of under 0.2 electron followed the gradient poorly. In a few test crystals an s electron was worth about +3.6 mm/s of shift, and a p electron −0.4.", "The remaining notes are on the crystal's structure and ground state.", "The crystal's relaxation began in space group P-62c with 18 atoms in the primitive cell, and ended within 0.03 Å of the higher symmetry of space group P-62m."]}, "run_times": {"this_property": ["r²SCAN single point with electric field gradients, 2 runs (18 atoms, spin-polarised): 2.2 min (7×7×7 k-mesh) and 4.6 min (9×9×9 k-mesh) on 16 vCPUs (Intel Xeon).", "r²SCAN single point (18 atoms, 7×7×7 k-mesh, spin-polarised): 1.8 min on 16 vCPUs (Intel Xeon).", "Together these used 2.3 vCPU-hours."]}}